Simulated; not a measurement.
{"formula": "CsBi4Te6", "space_group": "C2/m", "property": "a calculation that gave no result", "of": "the gap in a hybrid that is tuned to an exact condition in this crystal", "method": {"name": "an optimally tuned hybrid, starting from the crystal as relaxed in HSE06", "program": "our DFT code", "in_general": "It is a PBE-based variant of Wing et al.'s hybrid (arXiv:2012.03278). Exact exchange has a share 1/ε∞ at long range. At short range it is tuned until removing an electron from a valence Wannier function costs its level's depth. Elements beyond Ni bring spin–orbit coupling. On 16 simple solids' measured cells, ours missed measured gaps by 0.13 eV on average, 0.4 at worst, allowing for omitted zero-point motion. Quantum ESPRESSO's patched development version 8.0dev_s227 gives the energies, Wannier90 the function, pydefect the images' term and our DFT code the bands. Our own scripts find the share and the function's level and spread, and take spin–orbit coupling and off-mesh edges from a simpler hybrid."}, "notes": ["Its times may leave out other runs that it had begun."], "structure": {"cell": {"a": 52.313, "b": 4.409, "c": 14.696, "beta": 100.27}, "sites": [["Cs", "4i", 0.0563, 0, 0.0222], ["Cs", "4i", 0.3127, 0, 0.9842], ["Bi", "4i", 0.0156, 0, 0.3012], ["Bi", "4i", 0.0411, 0, 0.6427], ["Bi", "4i", 0.1371, 0, 0.2607], ["Bi", "4i", 0.164, 0, 0.5954], ["Bi", "4i", 0.2651, 0, 0.2445], ["Bi", "4i", 0.2868, 0, 0.5853], ["Bi", "4i", 0.3855, 0, 0.2173], ["Bi", "4i", 0.4095, 0, 0.5511], ["Te", "4i", 0.0828, 0, 0.3006], ["Te", "4i", 0.1067, 0, 0.6071], ["Te", "4i", 0.1233, 0, 0.9214], ["Te", "4i", 0.2039, 0, 0.2663], ["Te", "4i", 0.2253, 0, 0.5769], ["Te", "4i", 0.2397, 0, 0.8939], ["Te", "4i", 0.3242, 0, 0.2584], ["Te", "4i", 0.3449, 0, 0.5653], ["Te", "4i", 0.3754, 0, 0.8762], ["Te", "4i", 0.4421, 0, 0.2161], ["Te", "4i", 0.4651, 0, 0.5268], ["Te", "4i", 0.4909, 0, 0.8397]], "relaxed_in": "HSE06", "starting_structure": "a measured one from the Crystallography Open Database"}, "notes_on_the_results": {"notes": ["The permittivity in r²SCAN didn't converge, so there is no share of exact exchange to take from it. Its last run gave 19.4 on average, which can't be trusted."]}, "run_times": {"this_calculation": ["Our DFT code, r²SCAN single point, 2 runs (44 atoms): 21 s (10 k-points) and 47 s (40 k-points) on 16 vCPUs (AMD EPYC).", "Our DFT code, r²SCAN single point with band energies, 3 runs (44 atoms, 40 k-points): from 58 s (bands at 30 k-points) to 1.7 min (bands at 37 k-points) on 16 vCPUs (AMD EPYC), summing to 3.9 min.", "Our DFT code, r²SCAN DFPT permittivity and Born charges with their ground state (44 atoms, 40 k-points, 160-point k-mesh for the field's response in a reduced basis): 53 min on 32 vCPUs (AMD EPYC).", "Together these used 30 vCPU-hours."]}}